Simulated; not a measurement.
{"step": "MoO2F2* → MoO2F* + F*", "covered_by": "C2H5*, 4 in the cell, or 3.6 a nm²", "face": "Mo(110)", "about": "Part of a network of reactions for the thermal atomic layer deposition of Mo on itself. The slab was cut from the crystal at rev-vdW-DF2's lattice (a = 3.149 Å), and is 6.7 Å thick, with its lowest 50% of atoms held. In rev-vdW-DF2's tests of this slab with Cl, CO and an adatom, a finer k-mesh than the energies' moved an energy of adsorption by up to 0.03 eV (1.5%), a wider cell (where the site was the same) by 0.02 eV (0.8%), and more held layers by 0.02 eV (0.9%), where the percentages are of those energies' mean size. ", "method": "Plane-wave PAW DFT in our DFT code. rev-vdW-DF2 made the structures and vibrations, from starts that learned potentials proposed, and r²SCAN+rVV10, optB88-vdW and RPBE are single points on those structures. optB88-vdW is close kin to rev-vdW-DF2, so their agreement shows little. RPBE has no dispersion, so it binds large fragments too weakly, to the slab and to each other. A star marks what is adsorbed. Energies are electronic, with no zero-point energy unless they say so. PET-MAD ran with D3 dispersion. The slab is Mo64, with its lowest 32 atoms held, in a cell of 1.12 nm² by 22.5 Å, with a dipole correction. Its k-mesh is 2×2 shifted for structures and 3×3 for energies, which are extrapolated from a Gaussian smearing of 0.2 eV. Each energy had a search for lower electronic states. rev-vdW-DF2's also tested for a magnet, and the other methods have spin only where it found one. In a bond or a structure the slab's atoms are marked (s) and the layer's (l), and z is from the slab's highest atom under the layer alone. Atoms count as bonded within 1.22 times the sum of their covalent radii plus 0.1 Å, and hollows of different stacking aren't told apart. Wavenumbers are with the slab held still, so by the reduced mass the stretch of a bond to one of its atoms is too low, by up to about half where that atom is much the lighter. The layer is held still too, so the stretch of a heavy atom's bond to one of its light atoms can be several times too low. The layer's copies are spectators, and whatever the equation names is added to them. Every structure has that same count, which stay whole on the slab but are arranged anew, and its energy is taken against the layer alone, as its own search arranged it, which needn't be the lowest way. What is added can squeeze the spectators into the rest of a small cell, which can cost more than on a wide face at this coverage. Only a metal atom that is added, bare or in a complex, may bond to spectators, and not if one of its ligands is their like. Any other bond to one counts as another species, and so as another step. Whether such a layer would form, or last at a process's temperature, isn't tested here. Each reactant and product is at its lowest found, in a cell of its own with the whole layer. But MoO2F2* was sought by landing the free molecule, so a lower form may lie behind a barrier. A path may pass through such a form, and the values still count from the given one.", "the_layer_alone_in_rev-vdW-DF2": {"copies_by_their_bonds": {"C to 1 Mo; C to 3 Mo; H to 1 Mo (×3)": 4}}, "search": "The learned potential PET-MAD began 18 scans and 40 guesses with the bonds half made, tried tops in 80 further arrangements of the spectators, and refined the lowest. DFT tried 3 of its lowest paths, and a lower one may exist. Moves between sites, of the spectators too, are taken to be faster than the step.", "known_errors": ["Against 15 barriers of small molecules on Ru, Rh, Ir and NiAl, derived from measurements (three are those of functionals that match molecular beams, one of them RPBE), the mean absolute error was 0.41 eV (46% of the mean size) in rev-vdW-DF2, 0.50 (55%) in r²SCAN+rVV10, 0.35 (39%) in optB88-vdW and 0.16 (18%) in RPBE. On average rev-vdW-DF2 put the 7 from the gas 0.56 eV (77%) too low, the 5 splittings on the surface 0.29 eV (31%) too low and the 3 recombinations 0.28 eV (22%) too high. In rev-vdW-DF2, 29 differences between them of over 0.2 eV (0.87 on average) were 58% off, and 86% had the right sign. So rev-vdW-DF2 missed our pass mark (0.2 eV and 25%, with differences under 50% off and 85% right in sign). RPBE met it. Trends between faces are barely tested. No measured case had a halogen, a precursor or a large ligand, or was on Mo or a silicide.", "In all 26 whole reactions that were checked against tabulated enthalpies (of metal halides, carbonyls and RuO₄), all four methods put the way from the gaseous precursor to the film too far uphill, by a mean 1.6 to 1.9 eV a molecule (47% to 57% of the mean size). Their spread doesn't show this error, and how it's shared among the steps is unknown.", "That check is of clean faces. Among spectators only two values were checked, water's binding among O on Ru and CO's barrier to burning among O on Rh (with 0.44 of a layer, against the measured 0.5), and the mean absolute error was 0.18 eV (20% of the mean size) in rev-vdW-DF2, 0.33 (37%) in r²SCAN+rVV10, 0.18 (21%) in optB88-vdW and 0.27 (30%) in RPBE. These are too few for a pass.", "A lower arrangement may exist. A fragment that is no step's reactant has seldom had such a start.", "Of 161 random states and tops on covered faces, a search twice as long from another seed found one lower by over 0.1 eV for 29 (18%), by 1.12 eV at most, and only a higher one for 25. It found one for 1 of the 2 that had none.", "In 14 random cases with no spin in the narrower cells, VASP's r²SCAN+rVV10 gave the saddles' heights over their two ends within 0.008 eV of this program's on average (1.0% of their mean size), and 0.04 eV at worst."], "outcome": "The top is a saddle that was converged on DFT's forces, with a negative curvature along its mode. DFT relaxations from its two sides gave the structures before and after it. Those could stop at 0.05 eV/Å, so either may be a shelf and no true minimum.", "top_above_the_reactants_eV": {"covered": {"rev-vdW-DF2": 0.51, "r²SCAN+rVV10": 0.5, "optB88-vdW": 0.49, "RPBE": 0.53, "range": "0.04 eV, 8% of their mean size (0.02 eV without RPBE)"}, "clean": {"rev-vdW-DF2": 0.45, "r²SCAN+rVV10": 0.43, "optB88-vdW": 0.42, "RPBE": 0.48}}, "top_above_the_free_molecule_eV": {"covered": {"rev-vdW-DF2": -3.4, "r²SCAN+rVV10": -3.95, "optB88-vdW": -3.56, "RPBE": -1.52, "range": "2.43 eV, 78% of their mean size (0.55 eV without RPBE)", "signs": "agree"}, "clean": {"rev-vdW-DF2": -3.6, "r²SCAN+rVV10": -4.11, "optB88-vdW": -3.66, "RPBE": -2.03}}, "rise_of_the_top_from_the_clean_face_eV": {"rev-vdW-DF2": 0.2, "r²SCAN+rVV10": 0.16, "optB88-vdW": 0.11, "RPBE": 0.51, "range": "0.40 eV, 163% of their mean size (0.09 eV without RPBE)", "signs": "agree"}, "entrance": "PET-MAD pressed the molecule through the layer onto the slab and lifted it off in several ways, and DFT relaxed only the highest point of the lowest one or two, with the height of its centre held and springs that keep its bonds from stretching far, which can raise it. A point whose layer then moved by over 0.8 Å is passed over, so the easiest way in may be lower. It lay 5.0 Å from the slab, and at -0.36 eV against the free molecule in rev-vdW-DF2. So no clear barrier over the gas was seen, but the potential may hide one further in.", "rates": {"about": "By transition-state theory, at kT/h over the highest in free energy of the top and the two sides, with no tunnelling, diffusion or count of equivalent paths. Where two fragments meet, a constant is per site, and is to be multiplied by both coverages. The adsorbate's atoms vibrate harmonically on a rigid slab, with imaginary modes and those under 50 cm⁻¹ raised to that, which understates the entropy of what is loosely bound. They leave out the layer's own vibrations and the entropy of its arrangements. The products apart have no energy here, so no rise to them is counted.", "°C": [200, 300, 400], "forward": {"rev-vdW-DF2_zero_point_change_to_the_top_eV": -0.03, "rev-vdW-DF2_prefactor_over_the_top_at_300_°C_per_s": "7.3e+12", "log10_rate_constant_per_s": {"rev-vdW-DF2": [7.7, 8.6, 9.3], "r²SCAN+rVV10": [7.8, 8.7, 9.4], "optB88-vdW": [7.9, 8.8, 9.5], "RPBE": [7.5, 8.5, 9.2], "range": [0.4, 0.3, 0.3], "range_without_RPBE": [0.2, 0.2, 0.2]}}, "from_the_gas": {"about": "Of an ideal gas that is trapped at every collision, and then either leaves or takes this step, on 15 sites a nm². It assumes a free way to where the path begins, which may be a ready hole in the layer, so the real chance may be orders of magnitude lower.", "collisions_per_site_and_s_at_10_Pa": [6300.0, 5700.0, 5300.0], "log10_chance_per_collision_if_the_way_in_is_free": {"rev-vdW-DF2": [0.0, 0.0, 0.0], "r²SCAN+rVV10": [0.0, 0.0, 0.0], "optB88-vdW": [0.0, 0.0, 0.0], "RPBE": [0.0, 0.0, 0.0], "range": [0.0, 0.0, 0.0], "range_without_RPBE": [0.0, 0.0, 0.0]}}}, "in_rev-vdW-DF2": {"apart": {"MoO2F2*": "Mo to 4 Mo; O to 2 Mo (×2)"}, "along_the_path": {"before": {"eV_against_the_top_on_the_structures_mesh": -0.54, "parting_Mo1–F2_Å": 1.92, "bonded": "Mo to 4 Mo; O to 2 Mo (×2)"}, "top": {"eV_against_the_top_on_the_structures_mesh": 0.0, "parting_Mo1–F2_Å": 2.52, "bonded": "Mo to 4 Mo; F to 1 Mo; O to 2 Mo; O to 3 Mo"}, "after": {"eV_against_the_top_on_the_structures_mesh": -0.35, "parting_Mo1–F2_Å": 3.54, "bonded": "Mo to 4 Mo; F to 2 Mo; O to 2 Mo (×2)"}}, "at_the_top": {"bonds_to_the_slab_Å": {"Mo1–Mo(s)": [2.47, 2.68, 2.76, 3.27], "F2–Mo(s)": [2.14], "O4–Mo(s)": [2.09, 2.23], "O5–Mo(s)": [2.09, 2.1, 2.32]}, "own_bonds_Å": {"Mo1–F2": 2.52, "Mo1–F3": 1.92, "Mo1–O4": 1.94, "Mo1–O5": 2.05}, "bader_charge_e": -2.25, "bader_charges_e": {"Mo1": 1.34, "F2": -0.74, "F3": -0.67, "O4": -1.07, "O5": -1.1}, "work_function_eV": {"the_layer_alone": 3.19, "with_it": 3.81}, "wavenumbers_cm-1": "158i 68 104 129 143 157 196 228 354 363 372 394 512 528 581", "to_the_nearest_spectators_Å": ["F3–H(l) 2.24", "O5–H(l) 2.24", "O4–H(l) 2.58"], "structure_Å": "Mo1 0.00 0.00 1.91; F2 2.31 -1.02 1.95; F3 0.47 1.12 3.39; O4 -1.92 0.08 1.64; O5 -0.10 -1.96 1.32; Mo(s) -1.44 -1.22 -0.10; Mo(s) -2.30 1.30 -0.02; Mo(s) 1.41 -1.28 0.02; Mo(s) 0.49 1.31 -0.12; Mo(s) -0.48 -3.80 -0.05; H(l) 1.73 2.92 2.96; H(l) 0.05 -4.03 2.16; H(l) -4.38 0.80 1.90"}}, "doubts": ["Some of these results are doubtful; see the notes after them."], "notes_on_the_results": {"doubts": ["On PET-MAD 37 of 112 starts of MoO2F2* on the clean face broke up, so it may split as it lands. Its state is only the lowest that stayed whole."]}, "run_times": ["a search for a fragment's layers with the learned potential PET-MAD (141 atoms): 2,968 s on 16 vCPUs (AMD EPYC).", "anneals by molecular dynamics, and relaxations with a learned potential, and not DFT (92 atoms): 131 s on one shared H100.", "relaxations with a learned potential, and not DFT (92 atoms): 2 s on one shared H100.", "rev-vdW-DF2 relaxation of a slab in our DFT code, 4 runs (92 atoms): 65 to 97 s each on 16 vCPUs (AMD EPYC).", "rev-vdW-DF2 single point on a slab in our DFT code, with a search for lower electronic states, 4 runs (92 to 97 atoms): 44 to 1,581 s each on 16 vCPUs (AMD EPYC, Intel Xeon).", "a search for a fragment's poses with the learned potential PET-MAD (69 atoms): 888 s on 16 vCPUs (AMD EPYC).", "a search for a step's saddles with the learned potential PET-MAD, 2 runs (69 to 97 atoms): 640 to 2,562 s each on 16 vCPUs (AMD EPYC, Intel Xeon).", "a search for a fragment's poses among spectators with the learned potential PET-MAD (97 atoms): 1,121 s on 16 vCPUs (Intel Xeon).", "rev-vdW-DF2 search for a saddle and its ends in our DFT code, with the learned potential PET-MAD choosing the steps (97 atoms): 1,145 s on 16 vCPUs (AMD EPYC).", "r²SCAN+rVV10 single point on a slab in our DFT code, with a search for lower electronic states, 2 runs (92 to 97 atoms): 509 to 528 s each on 16 vCPUs (Intel Xeon).", "optB88-vdW single point on a slab in our DFT code, with a search for lower electronic states, 2 runs (92 to 97 atoms): 54 to 193 s each on 16 vCPUs (AMD EPYC, Intel Xeon).", "RPBE single point on a slab in our DFT code, with a search for lower electronic states, 2 runs (92 to 97 atoms): 42 to 69 s each on 16 vCPUs (AMD EPYC, Intel Xeon).", "rev-vdW-DF2 force constants of an adsorbate by finite differences in our DFT code (97 atoms): 352 s on 16 vCPUs (AMD EPYC)."]}